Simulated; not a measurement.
{"what": "Modifying a surface, as before an etch: S replaced by O, on a monolayer of MoS₂", "coverage": "16 exchanges in the cell, which is 11.5 per nm², or 1 for each (1×1) cell of the unreconstructed face", "series": "The coverage changes, through 1, 4, 8, 12 and 16 in the cell.", "method": "Plane-wave PAW DFT in our DFT code, with a smooth cutoff centred on 570 eV, a Γ-centred 3×3 mesh, a dipole correction, and Gaussian smearing of 0.02 eV, extrapolated to zero. Slabs and gases were relaxed in r²SCAN+rVV10. RPBE, rev-vdW-DF2 and HSE06 are single points on the r²SCAN+rVV10 structures and lattice, and of those only rev-vdW-DF2 has dispersion. The cell keeps the untreated lattice, so a modified layer can be strained. Energies have no zero-point, thermal or spin–orbit terms, and none is a barrier. Each slab's energy had a search for lower electronic states, spin-polarised ones included (a lighter one in HSE06). Each gas is the lowest of a few shapes, in each functional's own lowest spin, which needn't be the measured ground state.", "starting_surface": "Mo₁₆S₃₂, over 139.5 Å². The sheet has the bulk crystal's lattice, and its lowest plane of atoms is held.", "search": "Basin hopping with short anneals, on the learned potentials PET-MAD-XS and PET-MAD-S (1.6), which have no spin, tried 73,988 structures, with the added atoms on the surface, in its bonds and beneath it. From the lowest, 200 more were tried on another learned potential. The lowest structures on like materials and at a lower coverage (repeated at other sites) were also tried here, first on a learned potential. The surface's own atoms could move, but none was added or lost beyond the exchange, which fixes only the net composition. A structure didn't count if a molecule had come off, if two like added atoms had bonded, if one lay among the held atoms, or if it stood over 6 Å above the starting top. DFT calculated 18 of them and relaxed 2, with PET-MAD-S choosing the optimiser's steps. The lowest in this cell needn't be the real surface's form, nor one that it can reach.", "known_errors": "This surface's values haven't been checked against measurements. On elemental metals, r²SCAN+rVV10 overbound 14 measured adatoms by a mean 12% of their bonds (0.41 eV), and RPBE erred by 5%. Against nine measured enthalpies of reactions among main-group gases, the bare electronic energies were off by a mean 2% (0.16 eV) in r²SCAN+rVV10, 8% in RPBE, 5% in rev-vdW-DF2 and 2% in HSE06. Against four of tungsten's fluorides, which also lack spin–orbit coupling, r²SCAN+rVV10 overbound by a mean 7% (0.9 eV). Removal energies haven't been checked against measurements, and aren't etch rates. They can jump by several eV between coverages, with how well the hole heals. Of about 1,600 whose remaining atoms another calculation also reached, a fifth were over 10% lower with the rest in its lowest known form. RPBE's removal energies can be far below the others'. In one test each on Si, TiN and HfO₂, relaxing the slabs in RPBE at its own volume raised them by 1, 5 and 19% (up to 0.65 eV), which closed under a fifth of that difference. A second search, twice as hard and from another seed, ended over 0.05 eV a cell above or below the first in 3 of 78 plain overlayers, and in 33 of 76 rebuilt layers. Those 33 differed by a median 3% of the mean reaction energy (0.04 eV), and four by over 10%. On the same structures and one k-point, VASP differed from our DFT code by a mean 0.7% in both 173 reaction energies (0.01 eV) and 100 removal energies (0.03 eV).", "lowest_structure_in_r²SCAN+rVV10": "The added atoms lie on the surface, and break none of its back bonds.", "reaction_energies_eV (negative is downhill)": [{"reaction": "S(surface) + H₂O(g) → O(surface) + H₂S(g)", "mean_from_the_starting_surface": {"r²SCAN+rVV10": 1.42, "RPBE": 1.17, "rev-vdW-DF2": 1.37, "HSE06": 1.68}, "methods_on_its_sign": "they agree", "mean_from_12_to_16_in_the_cell": {"r²SCAN+rVV10": 1.69, "RPBE": 1.4, "rev-vdW-DF2": 1.57, "HSE06": 1.91}}, {"reaction": "S(surface) + 1/2 O₂(g) → O(surface) + 1/2 S₂(g)", "mean_from_the_starting_surface": {"r²SCAN+rVV10": -0.24, "RPBE": -0.42, "rev-vdW-DF2": -0.29, "HSE06": 0.01}, "methods_on_its_sign": "too near zero to tell"}], "taking_off_an_atom": {"about": "The energy to take one atom of the surface into the gas, alone or with ligands from within 5 Å. PET-MAD-S ranked up to 12 unlike atoms that have enough within that reach, mostly with only their own and the nearest others, and DFT relaxed what the easiest of those left behind. That had no further search, so each value is an upper bound on its reaction's energy in this cell. A lone atom was taken from a modified site. Bonds and moves are net changes, since a like atom can drop into the hole. Only these products were tried.", "from_this_surface": [{"leaves_as": "MoO₃(g)", "its_unpaired_electrons_in_r²SCAN+rVV10": 0, "energy_eV": {"r²SCAN+rVV10": 10.6, "RPBE": 8.48, "rev-vdW-DF2": 10.29, "HSE06": 9.13}, "methods_on_the_sign": "they agree", "bonds_cut": {"Mo–S": 3, "Mo–O": 6}, "its_ligands": "It had 3 of its 3 ligands already.", "atoms_tried": 1, "largest_move_of_the_rest_Å": 0.14, "doubts": ["Some of these results are doubtful; see the notes after them."], "notes_on_the_results": {"doubts": ["It has little or no gap in r²SCAN+rVV10, and the mesh was chosen for a slab with one.", "In RPBE the program warned of: unconfirmed state."]}}], "from_the_starting_surface": [{"leaves_as": "S(g)", "its_unpaired_electrons_in_r²SCAN+rVV10": 2, "energy_eV": {"r²SCAN+rVV10": 6.11, "RPBE": 5.17, "rev-vdW-DF2": 6.06, "HSE06": 5.93}, "methods_on_the_sign": "they agree", "bonds_cut": {"Mo–S": 3}, "atoms_tried": 1, "largest_move_of_the_rest_Å": 0.07}]}, "the_modified_layer": {"about": "All in r²SCAN+rVV10, as means over each group. For the surface's own atoms, two numbers are the values before and after the modification. Bonds are judged by distance. A back bond joins two of the starting surface's atoms, other than H and terminal groups, and counts as broken once it's 25% longer or another atom has gone into it. ICOHP (more negative for a stronger covalent bond, and not a bond energy) and the bond order ICOBI come from our DFT code's own, still provisional projection, and compare only between bonds of the same elements. Bader's charges are left out where their basins are in doubt. Löwdin's depend on the projection, and show only trends.", "added_atoms": [{"atoms": "16 O, bonded to 3 Mo", "height_over_those_Å": 1.09, "Bader_charge_e": -1.05, "Löwdin_charge_e": -0.66, "O–Mo": {"length_Å": 2.132, "ICOHP_eV": -3.41, "ICOBI": 0.53}}], "lowest_and_highest_added_atom_over_the_starting_top_Å": [-0.46, -0.45], "mean_distance_to_the_nearest_like_added_atom_Å": {"O": 3.17}, "the_surface's_atoms": [{"atoms": "16 Mo, bonded to 3 O of the added atoms", "rise_Å": 0.02, "Bader_charge_e": [1.33, 1.68], "change_of_Löwdin_charge_e": 0.46, "back_bonds_an_atom": {"before": 6.0, "kept": 3.0, "lost_in_the_exchange": 3.0}, "kept_back_bonds": {"to": "S", "length_Å": [2.403, 2.413], "ICOHP_eV": [-3.46, -3.48], "ICOBI": [0.652, 0.703]}}], "broken_back_bonds_in_the_cell": 0}, "levels_eV": {"about": "The edges are the highest filled and lowest empty levels on the mesh, from the vacuum over the top face.", "edges": {"r²SCAN+rVV10": {"before": {"whole_slab": [-6.16, -4.4]}, "after": {"whole_slab": [-6.41, -6.18]}}, "HSE06": {"before": {"whole_slab": [-6.38, -4.23]}, "after": {"whole_slab": [-6.85, -6.25]}}}, "rise_of_the_vacuum_level_over_the_held_atoms'_potential": {"r²SCAN+rVV10": 1.48, "RPBE": 1.38, "rev-vdW-DF2": 1.47, "HSE06": 1.7}}, "other_structures": {"others_that_r²SCAN+rVV10_relaxed_to_within_0.01_to_0.2_eV_a_cell": 0}, "structure": {"about": "Relaxed in r²SCAN+rVV10, in Cartesian Å, and without its 0 deepest atoms.", "cell": [[12.693, 0.0, 0.0], [-6.346, 10.992, 0.0], [0.0, 0.0, 23.0]], "added": ["O 7.93 6.41 4.67", "O 7.93 0.92 4.67", "O 6.35 3.67 4.67", "O 4.76 6.41 4.67", "O 9.52 3.67 4.67", "O 0.00 9.16 4.67", "O -1.59 6.41 4.67", "O 3.17 9.16 4.67", "O 1.59 6.41 4.67", "O -3.17 9.16 4.67", "O 6.35 9.16 4.67", "O 4.76 0.92 4.67", "O 11.11 0.92 4.67", "O 3.17 3.66 4.67", "O 0.00 3.66 4.67", "O 1.59 0.92 4.66"], "others": ["Mo -3.17 5.50 3.58", "Mo 7.93 2.75 3.58", "Mo 6.35 5.50 3.58", "Mo 1.59 8.25 3.58", "Mo -1.59 8.25 3.58", "Mo 4.76 8.25 3.58", "Mo 6.35 0.00 3.58", "Mo 3.17 5.50 3.58", "Mo 9.52 0.00 3.58", "Mo -4.76 8.25 3.58", "Mo 0.00 5.50 3.58", "Mo 4.76 2.75 3.58", "Mo -1.59 2.75 3.58", "Mo 3.17 0.00 3.58", "Mo 0.00 0.00 3.58", "Mo 1.59 2.75 3.58", "S 7.93 6.41 2.01", "S 7.93 0.92 2.01", "S 6.35 3.67 2.01", "S 4.76 6.41 2.01", "S 9.52 3.67 2.01", "S -1.59 6.41 2.01", "S 0.00 9.16 2.01", "S 3.17 9.16 2.01", "S 1.59 6.41 2.01", "S -3.17 9.16 2.01", "S 6.35 9.16 2.01", "S 3.17 3.67 2.01", "S 4.76 0.92 2.01", "S 11.10 0.92 2.01", "S 0.00 3.67 2.01", "S 1.59 0.92 2.00"]}, "run_times": ["r²SCAN+rVV10 relaxation of the starting surface in our DFT code, with other functionals' single points (48 atoms): 445 s on 16 vCPUs (AMD EPYC).", "r²SCAN+rVV10 relaxations of a gas in our DFT code, with other functionals' single points, 6 runs (1 to 4 atoms): 140 to 800 s each on 8 vCPUs (AMD EPYC).", "r²SCAN+rVV10 relaxations with the treatment undone, in our DFT code (48 atoms): 88 s on 16 vCPUs (AMD EPYC 9755).", "r²SCAN+rVV10 relaxations of the surfaces that products leave behind, in our DFT code, with other functionals' single points, 2 runs (44 to 47 atoms): 593 to 4,618 s each on 16 vCPUs (AMD EPYC).", "HSE06 single points in our DFT code, from r²SCAN+rVV10's states (47 atoms): 60 s on one H100.", "basin hopping on the learned potentials PET-MAD-XS and PET-MAD-S (1.6), 2 runs (48 atoms): 1,595 to 2,151 s each on 16 vCPUs (AMD EPYC).", "random changes to structures, with no calculation: 6 s on 4 vCPUs (AMD EPYC).", "relaxations with a learned potential, and not DFT, 4 runs (48 atoms): 1 to 18 s each on one shared H100.", "r²SCAN+rVV10 relaxations of a coverage's candidates in our DFT code, with other functionals' single points (48 atoms): 1,303 s on 16 vCPUs (AMD EPYC).", "HSE06 single points in our DFT code, from r²SCAN+rVV10's states (48 atoms): 69 s on one H200."]}